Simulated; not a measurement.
{"formula": "Sr2Cu4GeP3", "space_group": "P-4m2", "property": "plasma frequency and Fermi velocity", "method": {"name": "r²SCAN", "program": "The DFT code and BoltzTraP2 26.3.1", "known_error": "In our tests on 28 metals, its plasma frequencies missed the measured ones by 13% in the median and were mostly too high, most of all in the magnets Fe and FeSn, at 1.7 and 2.6 times the measured."}, "notes": ["BoltzTraP2 interpolated the bands from 1904 irreducible k-points. The sums over the Fermi surface are at 300 K, without spin–orbit coupling. The plasma frequency is Drude's, unscreened. All electrons are taken to have one mean free path λ, which isn't calculated. Correlations that make electrons heavier are left out."], "structure": {"cell": {"a": 4.132, "c": 10.004}, "sites": [["Sr", "2g", 0, 0.5, 0.2417], ["Cu", "1a", 0, 0, 0], ["Cu", "1b", 0.5, 0.5, 0], ["Cu", "2g", 0, 0.5, 0.6338], ["Ge", "1c", 0.5, 0.5, 0.5], ["P", "1d", 0, 0, 0.5], ["P", "2g", 0, 0.5, 0.8711]], "relaxed_in": "r²SCAN", "starting_structure": "a calculated one from the Alexandria database"}, "values": {"plasma_frequency_eV": 2.81, "rms_fermi_velocity_1e5_m_per_s": 3.77, "resistivity_times_mean_free_path_1e-16_ohm_m2": 25.7, "lowest_plasma_frequency_eV": 2.01, "highest_plasma_frequency_eV": 3.14, "resistivity_times_mean_free_path_along_best_axis_1e-16_ohm_m2": 21.1, "resistivity_times_mean_free_path_along_worst_axis_1e-16_ohm_m2": 45.3}, "ground_state": {"method": "r²SCAN", "program": "dft", "energy_above_hull_meV_per_atom": 31, "magnetic_order": "none"}, "notes_on_the_results": {"notes": ["The plasma frequency is 3.14 eV in the ab plane and 2.01 along c, with a root mean square of 2.81. On their own k-mesh, these sums have 0.36 states per eV and atom at the Fermi level.", "The resistivity times λ is 21.1 × 10⁻¹⁶ Ω m² in the ab plane and 45.3 along c, with a harmonic mean of 25.7."]}, "run_times": {"this_property": ["r²SCAN single point with band energies (10 atoms, 256 k-points, bands at 56 k-points): 23 s on 4 vCPUs (AMD EPYC).", "r²SCAN single point with band energies, 9 runs (10 atoms, 256 k-points): from 13 s (bands at 126 k-points) to 32 s (bands at 952 k-points) on 16 vCPUs (AMD EPYC), summing to 3.7 min.", "BoltzTraP2, band interpolation and Boltzmann transport, 5 runs (10 atoms, 6 bands): from 6 s (56 irreducible k-points) to 24 s (1,904 irreducible k-points) on 4 vCPUs, summing to 51 s.", "Together these used 65 vCPU-minutes."]}}